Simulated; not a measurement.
{"formula": "LiNd2IrO6", "space_group": "P2_1/c", "property": "Mössbauer parameters", "of": {"nucleus": "193Ir"}, "method": {"name": "r²SCAN", "program": "our DFT code", "known_error": "These runs use our DFT code's usual PAW data, as the ground state did."}, "notes": ["The hyperfine field rests on the calculated magnetic order, leaves out its orbital and dipolar parts, which can be as large, and isn't given as a value. It has hardly been tested at this nucleus, and may be several times off.", "Spin–orbit coupling is left out, which can move the gradients at and beside Ir. In our tests it moved some heavy elements' by next to nothing, and Bi's in Bi₂Se₃ by over half.", "The gradients are those of the magnetic state, whose order, uneven filling of the orbitals or slight distortion can give a site a gradient or an asymmetry that the structure's symmetry forbids.", "The gradient at Ir depends on how its open d shell is filled, which spin–orbit coupling, left out here, can change. In our tests on four salts of Fe with nearly degenerate d orbitals, the splittings were mostly 1.6 to 3 times too large.", "The remaining notes are on the crystal's structure and ground state.", "Nd is calculated as trivalent, with its 4f electrons held in the core, so their moment and levels are left out. Its PAW file is pslibrary's, regenerated with an added f projector that was set by agreement with VASP.", "The ground state's values with spin–orbit coupling are our DFT code's without it, plus the changes that VASP finds in r²SCAN, since our DFT code can't add it with our PAW files that hold 4f electrons in the core.", "The magnetic orders were compared without spin–orbit coupling, which is strong on Ir, and can change which is lowest.", "r²SCAN can choose the wrong magnetic order, or give one to a crystal that really has none."], "caution": "The crystal's structure or ground state is in some doubt; see the notes after the results.", "structure": {"cell": {"a": 5.4, "b": 5.726, "c": 9.342, "beta": 123.53}, "sites": [["Li", "2a", 0, 0, 0], ["Nd", "4e", 0.2296, 0.0693, 0.7457], ["Ir", "2d", 0.5, 0, 0.5], ["O", "4e", 0.1523, 0.1906, 0.4515], ["O", "4e", 0.2747, 0.7162, 0.4527], ["O", "4e", 0.3421, 0.0261, 0.2514]], "relaxed_in": "r²SCAN", "starting_structure": "a measured one from the Crystallography Open Database"}, "values": {"sites": {"Ir": {"isomer_shift_mm_per_s": 0.07, "quadrupole_splitting_mm_per_s": 3.78, "Vzz_1e21_V_per_m2": 24.3, "asymmetry": 0.2, "Vzz_axis": "at 14° to its shortest bond (to O)", "contact_hyperfine_field_T": null}}}, "ground_state": {"method": "r²SCAN", "program": "our DFT code", "energy_above_hull_meV_per_atom": 0, "magnetic_order_without_4f_moments": "antiferromagnetic"}, "notes_on_the_results": {"notes": ["The parameters are for atoms at rest. Velocities are for the γ ray of 73 keV. The splitting has the sign of eQVzz, for the ground level's tabulated quadrupole moment Q of +751 mb (Stone, IAEA, INDC(NDS)-0833, 2021).", "At Ir the calculation gives a contact hyperfine field of size 61.5 T.", "By Löwdin's projections in our DFT code, Ir's d orbitals hold 6.79 electrons, and dxy + dx²−y² − (dxz + dyz)/2 − dz² is +0.48, with z along the axis of Vzz. These counts move charge from anions to cations, so they compare only between sites with like neighbours, and to about 0.03 electron. A positive imbalance makes Vzz more positive, but uneven p orbitals, which aren't counted, often outweigh it.", "The isomer shift is against Ir metal, from the density at the nucleus by a straight line that is fitted to the measured shifts of 7 sites. So few sites make the known error itself unsure, and five of them are complex ions, which we calculated in salts of our own choice. Any hyperfine field from the 4f moments of Nd is left out.", "The remaining notes are on the crystal's structure and ground state.", "The ground state's band edges weren't searched for again with spin–orbit coupling, so its gap with that may be too wide.", "Without a U, the gap in r²SCAN of a compound with moments on an open d shell can be several times too narrow.", "By the formula's charges, its Ir has four 5d electrons, and in an octahedron spin–orbit coupling usually leaves such an ion with no moment (J = 0). So the real crystal may well have no moments on Ir, and no order of them. In our tests K₂OsBr₆ and Ba₂YIrO₆ kept their moments even with the coupling, though both are really non-magnetic (Warzanowski et al., doi:10.1103/PhysRevB.108.125120, 2023; and Hammerath et al., arXiv:1707.06027, 2017)."]}, "run_times": {"this_property": ["Our DFT code, r²SCAN single point with electric field gradients (40 atoms, 96 k-points, spin-polarised): 74 s on 16 vCPUs (Intel Xeon).", "Our DFT code, r²SCAN single point (40 atoms, 96 k-points, spin-polarised): 85 s on 16 vCPUs (AMD EPYC).", "Together these used 42 vCPU-minutes."]}}